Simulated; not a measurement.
{"material": "amorphous Si₁O₀.₄₄N₁.₀₄ on SiGe₃", "family": "amorphous insulators on silicon, germanium and other cubic channels", "design": {"channel": "SiGe3", "host": "Si", "guest": null, "share": 0.5, "nitrogen": 0.7}, "what": "one periodic stack of amorphous Si₁O₀.₄₄N₁.₀₄ and SiGe₃(001), with two interfaces", "formula": "Ge64N74O31Si87", "method": "A stack is periodic, with two abrupt interfaces on SiGe₃(001), and has no native oxide, interlayer, hydrogen or fixed charge. The insulator has just enough extra anions to take the electrons of the faces' cut bonds. The channel is an unstrained, ordered cell of eight atoms, and not a random alloy. The insulator was melted and quenched between the faces by the learned potential PET-MAD, with every mass set to 25 u, under restraints that keep the channel whole, its back bonds free of anions, the anions apart and the film unpolarised. Then r²SCAN relaxed it for up to about eight steps at one k-point, with the channel's inner planes held, and lined up the two sides by the potentials at their atoms. The insulator's edges are medians over 5 cells of the glass alone, which PET-MAD quenched and r²SCAN relaxed. They are from PBE0 with 1/ε∞ of exact exchange, in one snapshot of PET-MAD's zero-point and 300 K vibrations. The channel's edges are HSE06's at r²SCAN's lattice, with the valence edge raised as spin–orbit coupling raises r²SCAN's. The code is our DFT code, but for the channel's lattice and spin–orbit shift and the glass's ε∞, which are VASP's.", "check_against_measurements": {"summary": "This method failed its check, against internal photoemission from one group on 12 channels and photoemission from seven groups on silicon. Between channels, a change in the insulator's conduction edge over the channel's valence edge was 0.68 eV off (root mean square), where 0.5 was allowed and predicting no change gives 0.70. A change of insulator was 0.69 eV off for electrons, against 0.64, and 0.87 for holes, against 0.92. Without silica, both were about twice as far off as predicting no change. Against internal photoemission, the conduction edges of insulators other than silica lay 0.5 eV too low on silicon, on average, and 0.5 eV too high on germanium. Barriers for holes were 0.7 eV too high on average, and Al₂O₃'s and HfO₂'s on silicon 0.9 to 2.3 eV too high. Nine of the alloy channels weren't compared, SiGe among them. The channel's gap, which the barrier for electrons subtracts, is unchecked, as are the density, the permittivity and the bonds.", "properties": {}}, "caveats": ["The potential feels no long-range field, and it sets where the ions near the interface end up, and so the interface's dipole. Melting eight pairs again in r²SCAN moved their mean barriers by up to 0.7 eV, and the standard errors leave that out.", "A stack has a gap if r²SCAN gives it over 0.3 eV at its one k-point. The others are averaged in, and the mean is unsound if they are the majority.", "By our own rule, a cell is partly crystallised if its cations' strongest Bragg peak is over half a perfect crystal's. Glassy ones have 0.15 to 0.4 of it, and some lie between.", "The hybrid's gaps of these glasses can miss those of real films by about 2 eV either way. Silica's is 9.9 eV against a measured 8.9 (Afanas'ev and Stesmans, 2000)."], "this_stack": {"electron_barrier_ev": null, "hole_barrier_ev": null, "r2scan_gap_at_one_k_point_ev": 0.08}, "mean_of_all_stacks": {"electron_barrier_ev": null, "hole_barrier_ev": null, "percent_with_a_gap": 10.0}, "partly_crystallised": false, "strongest_bragg_peak_of_the_cations": 0.185, "mean_atom_of_the_channel_faces": {"bonds_to_insulator_anions": 1.875, "bonds_to_insulator_cations": 0.312, "bonds_along_the_face": 0.0, "share_with_under_four_bonds": 0.125}, "largest_force_left_ev_angstrom": 0.144, "quench_ps": 14.1, "structure_from_learned_potential": {"lattice_angstrom": [[11.229, 0.0, 0.0], [0.0, 11.229, 0.0], [0.0, 0.0, 31.518]], "sites_fractional": [["Ge", 0.0517, 0.9886, 0.4438], ["Ge", 0.2366, 0.2231, 0.448], ["Ge", 0.0049, 0.5368, 0.4467], ["Ge", 0.2654, 0.7006, 0.4513], ["Ge", 0.5299, 0.0264, 0.4358], ["Ge", 0.7264, 0.2618, 0.445], ["Ge", 0.5213, 0.4872, 0.4442], ["Ge", 0.7196, 0.7149, 0.443], ["Ge", 0.3691, 0.123, 0.3967], ["Ge", 0.3888, 0.607, 0.3981], ["Ge", 0.8809, 0.1188, 0.4104], ["Ge", 0.8759, 0.6346, 0.396], ["Si", 0.1173, 0.3742, 0.4064], ["Si", 0.1538, 0.8564, 0.3968], ["Si", 0.6302, 0.3773, 0.3922], ["Si", 0.6299, 0.8695, 0.3984], ["Si", 0.249, 0.9955, 0.3542], ["Si", 0.2457, 0.4912, 0.3588], ["Si", 0.7575, 0.0, 0.3592], ["Si", 0.755, 0.5038, 0.3542], ["Ge", 0.9968, 0.2474, 0.3603], ["Ge", 0.0069, 0.7592, 0.355], ["Ge", 0.4989, 0.2504, 0.3546], ["Ge", 0.4986, 0.7514, 0.3557], ["Ge", 0.1264, 0.1236, 0.3117], ["Ge", 0.3736, 0.3764, 0.3117], ["Ge", 0.1264, 0.6236, 0.3117], ["Ge", 0.3736, 0.8764, 0.3117], ["Ge", 0.6264, 0.1236, 0.3117], ["Ge", 0.8736, 0.3764, 0.3117], ["Ge", 0.6264, 0.6236, 0.3117], ["Ge", 0.8736, 0.8764, 0.3117], ["Ge", 0.0014, 0.9986, 0.2662], ["Ge", 0.2486, 0.2514, 0.2662], ["Ge", 0.0014, 0.4986, 0.2662], ["Ge", 0.2486, 0.7514, 0.2662], ["Ge", 0.5014, 0.9986, 0.2662], ["Ge", 0.7486, 0.2514, 0.2662], ["Ge", 0.5014, 0.4986, 0.2662], ["Ge", 0.7486, 0.7514, 0.2662], ["Ge", 0.3736, 0.1236, 0.2217], ["Ge", 0.3736, 0.6236, 0.2217], ["Ge", 0.8736, 0.1236, 0.2217], ["Ge", 0.8736, 0.6236, 0.2217], ["Si", 0.1264, 0.3764, 0.2217], ["Si", 0.1264, 0.8764, 0.2217], ["Si", 0.6264, 0.3764, 0.2217], ["Si", 0.6264, 0.8764, 0.2217], ["Si", 0.2486, 0.9986, 0.1781], ["Si", 0.2486, 0.4986, 0.1781], ["Si", 0.7486, 0.9986, 0.1781], ["Si", 0.7486, 0.4986, 0.1781], ["Ge", 0.0014, 0.2514, 0.1781], ["Ge", 0.0014, 0.7514, 0.1781], ["Ge", 0.5014, 0.2514, 0.1781], ["Ge", 0.5014, 0.7514, 0.1781], ["Ge", 0.1264, 0.1236, 0.1336], ["Ge", 0.3736, 0.3764, 0.1336], ["Ge", 0.1264, 0.6236, 0.1336], ["Ge", 0.3736, 0.8764, 0.1336], ["Ge", 0.6264, 0.1236, 0.1336], ["Ge", 0.8736, 0.3764, 0.1336], ["Ge", 0.6264, 0.6236, 0.1336], ["Ge", 0.8736, 0.8764, 0.1336], ["Ge", 0.0001, 0.0007, 0.0854], ["Ge", 0.2429, 0.2591, 0.0896], ["Ge", 0.0006, 0.511, 0.087], ["Ge", 0.2478, 0.7563, 0.0841], ["Ge", 0.5075, 0.9954, 0.0844], ["Ge", 0.7488, 0.2468, 0.0876], ["Ge", 0.5001, 0.4976, 0.0887], ["Ge", 0.7494, 0.7564, 0.0876], ["Ge", 0.3716, 0.1333, 0.0493], ["Ge", 0.3874, 0.6307, 0.0425], ["Ge", 0.8745, 0.1278, 0.0394], ["Ge", 0.879, 0.6439, 0.0413], ["Si", 0.1314, 0.3923, 0.0443], ["Si", 0.1261, 0.8872, 0.0374], ["Si", 0.6201, 0.3686, 0.0457], ["Si", 0.6433, 0.8726, 0.0362], ["Si", 0.2433, 0.0382, 0.0018], ["Si", 0.2844, 0.483, 0.0023], ["Si", 0.7794, 0.9842, 0.9896], ["Si", 0.7417, 0.508, 0.0107], ["Ge", 0.9678, 0.3115, 0.0049], ["Ge", 0.9898, 0.7783, 0.9849], ["Ge", 0.4812, 0.2514, 0.9969], ["Ge", 0.5486, 0.7131, 0.9913], ["N", 0.0508, 0.682, 0.9364], ["N", 0.3976, 0.1377, 0.6065], ["O", 0.7624, 0.2192, 0.9437], ["N", 0.5254, 0.9654, 0.595], ["O", 0.0383, 0.3576, 0.7696], ["Si", 0.5633, 0.7464, 0.6669], ["Si", 0.9361, 0.2897, 0.7965], ["O", 0.0483, 0.8822, 0.8945], ["N", 0.5677, 0.7065, 0.6143], ["Si", 0.3907, 0.4557, 0.9344], ["Si", 0.408, 0.6464, 0.5431], ["Si", 0.7652, 0.2407, 0.5371], ["N", 0.6287, 0.0385, 0.8959], ["O", 0.696, 0.8569, 0.8388], ["N", 0.4493, 0.1581, 0.8533], ["N", 0.8498, 0.9529, 0.7457], ["N", 0.0648, 0.4975, 0.705], ["Si", 0.3649, 0.398, 0.6951], ["Si", 0.3386, 0.2394, 0.5655], ["N", 0.305, 0.3761, 0.5842], ["Si", 0.0974, 0.2026, 0.9354], ["Si", 0.7597, 0.6473, 0.6897], ["O", 0.1321, 0.4758, 0.5375], ["Si", 0.2117, 0.7048, 0.8351], ["N", 0.6085, 0.6158, 0.6915], ["N", 0.5849, 0.3308, 0.8391], ["N", 0.406, 0.5011, 0.6557], ["O", 0.2529, 0.7893, 0.9511], ["Si", 0.5733, 0.827, 0.5794], ["Si", 0.9939, 0.7431, 0.6557], ["N", 0.2961, 0.8693, 0.6189], ["Si", 0.3627, 0.155, 0.6636], ["N", 0.5232, 0.1601, 0.9496], ["Si", 0.6206, 0.5693, 0.5874], ["N", 0.6434, 0.4626, 0.6271], ["Si", 0.2051, 0.6658, 0.9314], ["Si", 0.04, 0.8372, 0.5282], ["O", 0.1267, 0.2255, 0.7132], ["N", 0.8896, 0.905, 0.9593], ["N", 0.9442, 0.1191, 0.6081], ["N", 0.2871, 0.7836, 0.7989], ["Si", 0.7452, 0.1779, 0.6744], ["N", 0.2636, 0.5363, 0.9502], ["O", 0.4664, 0.7265, 0.8488], ["Si", 0.373, 0.5022, 0.6022], ["N", 0.376, 0.9686, 0.9022], ["N", 0.1171, 0.7019, 0.6349], ["N", 0.8342, 0.2943, 0.6581], ["N", 0.3074, 0.9854, 0.5416], ["O", 0.8937, 0.5241, 0.4883], ["O", 0.9716, 0.5779, 0.7838], ["N", 0.4983, 0.5411, 0.9123], ["O", 0.5139, 0.774, 0.7664], ["N", 0.6314, 0.1586, 0.5503], ["Si", 0.6543, 0.5439, 0.9209], ["N", 0.0648, 0.7005, 0.8426], ["N", 0.9939, 0.7587, 0.7128], ["N", 0.8695, 0.1424, 0.5205], ["Si", 0.3166, 0.8879, 0.6732], ["O", 0.3803, 0.9609, 0.756], ["O", 0.8671, 0.7381, 0.8799], ["O", 0.4792, 0.1434, 0.6927], ["Si", 0.7539, 0.4989, 0.5005], ["Si", 0.1524, 0.3614, 0.571], ["O", 0.2628, 0.6719, 0.8818], ["N", 0.3226, 0.6148, 0.5003], ["N", 0.679, 0.0878, 0.8116], ["Si", 0.1434, 0.08, 0.7096], ["N", 0.9908, 0.3124, 0.9467], ["N", 0.4743, 0.7874, 0.5387], ["N", 0.6985, 0.1945, 0.7253], ["O", 0.4995, 0.2105, 0.7721], ["N", 0.5167, 0.3741, 0.7073], ["N", 0.8523, 0.659, 0.6454], ["Si", 0.995, 0.9144, 0.73], ["N", 0.8275, 0.5792, 0.7304], ["Si", 0.2094, 0.7419, 0.5984], ["Si", 0.7583, 0.086, 0.7634], ["N", 0.1682, 0.1404, 0.9761], ["O", 0.9279, 0.7578, 0.5447], ["Si", 0.7959, 0.7947, 0.6264], ["Si", 0.745, 0.7288, 0.8537], ["N", 0.0614, 0.9837, 0.5468], ["N", 0.0253, 0.0106, 0.687], ["N", 0.8361, 0.4111, 0.9878], ["N", 0.6594, 0.5686, 0.462], ["N", 0.4855, 0.7752, 0.9408], ["N", 0.7281, 0.8266, 0.5773], ["Si", 0.7145, 0.9956, 0.854], ["Si", 0.5635, 0.1846, 0.8179], ["N", 0.603, 0.1633, 0.4589], ["O", 0.1832, 0.2579, 0.898], ["N", 0.296, 0.3607, 0.828], ["Si", 0.2543, 0.8852, 0.7583], ["Si", 0.7423, 0.934, 0.7064], ["N", 0.7496, 0.4326, 0.9032], ["N", 0.7294, 0.5901, 0.5472], ["O", 0.3271, 0.8451, 0.4683], ["Si", 0.3972, 0.8973, 0.509], ["N", 0.0271, 0.2264, 0.8348], ["Si", 0.4745, 0.0762, 0.8998], ["Si", 0.9274, 0.0132, 0.6467], ["Si", 0.9452, 0.9707, 0.9119], ["N", 0.4652, 0.8492, 0.6856], ["N", 0.3067, 0.6298, 0.5847], ["N", 0.1291, 0.9741, 0.7542], ["Si", 0.9292, 0.1501, 0.8668], ["N", 0.4913, 0.5282, 0.564], ["Si", 0.3687, 0.8783, 0.9428], ["Si", 0.1191, 0.373, 0.7269], ["Si", 0.5701, 0.1162, 0.5981], ["O", 0.3581, 0.9532, 0.9875], ["N", 0.1173, 0.6319, 0.4705], ["N", 0.7316, 0.345, 0.4973], ["N", 0.1955, 0.2093, 0.5497], ["Si", 0.1415, 0.3232, 0.8546], ["N", 0.6615, 0.5889, 0.974], ["O", 0.3925, 0.3427, 0.9036], ["O", 0.7566, 0.6415, 0.812], ["Si", 0.8369, 0.3442, 0.939], ["Si", 0.0055, 0.7459, 0.8893], ["Si", 0.5524, 0.2323, 0.7253], ["Si", 0.8229, 0.5419, 0.7838], ["N", 0.8605, 0.0101, 0.867], ["Si", 0.7874, 0.735, 0.5386], ["Si", 0.9859, 0.6026, 0.727], ["O", 0.1967, 0.5708, 0.8033], ["Si", 0.5537, 0.4852, 0.6719], ["O", 0.7538, 0.7852, 0.4918], ["O", 0.2494, 0.8164, 0.7113], ["O", 0.8758, 0.1735, 0.7754], ["N", 0.7112, 0.8075, 0.676], ["N", 0.7863, 0.0343, 0.6668], ["N", 0.156, 0.7502, 0.545], ["Si", 0.5032, 0.8991, 0.7382], ["Si", 0.3036, 0.4676, 0.7889], ["N", 0.4973, 0.9983, 0.492], ["Si", 0.9491, 0.0796, 0.5569], ["N", 0.8094, 0.322, 0.5792], ["Si", 0.5099, 0.689, 0.8961], ["Si", 0.1787, 0.6068, 0.5213], ["O", 0.4241, 0.2216, 0.5236], ["N", 0.6586, 0.6679, 0.8901], ["Si", 0.7318, 0.3602, 0.853], ["Si", 0.3689, 0.9793, 0.5914], ["N", 0.9255, 0.8684, 0.6311], ["Si", 0.721, 0.3341, 0.6221], ["N", 0.158, 0.0905, 0.4728], ["N", 0.3964, 0.3894, 0.9836], ["O", 0.814, 0.2432, 0.8653], ["O", 0.4126, 0.5668, 0.7896], ["Si", 0.6673, 0.1104, 0.9425], ["Si", 0.5384, 0.1395, 0.5079], ["Si", 0.4242, 0.3091, 0.8559], ["N", 0.273, 0.4137, 0.7385], ["N", 0.6289, 0.9746, 0.7366], ["N", 0.0642, 0.449, 0.8597], ["N", 0.0524, 0.3481, 0.6072], ["Si", 0.9292, 0.2776, 0.6143], ["O", 0.3092, 0.2865, 0.6682], ["N", 0.2718, 0.0424, 0.6795], ["Si", 0.059, 0.5542, 0.826], ["N", 0.0021, 0.1082, 0.9117], ["Si", 0.1807, 0.0698, 0.5276], ["Si", 0.4282, 0.7108, 0.7998], ["N", 0.6379, 0.2059, 0.6342], ["N", 0.8206, 0.4036, 0.8077], ["O", 0.0127, 0.8672, 0.4783]]}, "structure_after_r2scan": {"lattice_angstrom": [[11.229, 0.0, 0.0], [0.0, 11.229, 0.0], [0.0, 0.0, 31.518]], "sites_fractional": [["Ge", 0.0431, 0.9812, 0.4472], ["Ge", 0.2227, 0.2087, 0.447], ["Ge", 0.0002, 0.5335, 0.4495], ["Ge", 0.2668, 0.6866, 0.4558], ["Ge", 0.5279, 0.0201, 0.4382], ["Ge", 0.7147, 0.2624, 0.4475], ["Ge", 0.5123, 0.4795, 0.4532], ["Ge", 0.7142, 0.7101, 0.4458], ["Ge", 0.3709, 0.1211, 0.3983], ["Ge", 0.3897, 0.6023, 0.3985], ["Ge", 0.8749, 0.1177, 0.4106], ["Ge", 0.8734, 0.6322, 0.3984], ["Si", 0.1126, 0.3725, 0.4084], ["Si", 0.1444, 0.8612, 0.396], ["Si", 0.6217, 0.3852, 0.394], ["Si", 0.6275, 0.8655, 0.4001], ["Si", 0.2483, 0.9964, 0.3547], ["Si", 0.2437, 0.4898, 0.3596], ["Si", 0.7545, 0.9967, 0.3598], ["Si", 0.7529, 0.5024, 0.3552], ["Ge", 0.9963, 0.2438, 0.3608], ["Ge", 0.0036, 0.7547, 0.3555], ["Ge", 0.4989, 0.2514, 0.3556], ["Ge", 0.497, 0.7495, 0.3561], ["Ge", 0.1264, 0.1236, 0.3117], ["Ge", 0.3736, 0.3764, 0.3117], ["Ge", 0.1264, 0.6236, 0.3117], ["Ge", 0.3736, 0.8764, 0.3117], ["Ge", 0.6264, 0.1236, 0.3117], ["Ge", 0.8736, 0.3764, 0.3117], ["Ge", 0.6264, 0.6236, 0.3117], ["Ge", 0.8736, 0.8764, 0.3117], ["Ge", 0.0014, 0.9986, 0.2662], ["Ge", 0.2486, 0.2514, 0.2662], ["Ge", 0.0014, 0.4986, 0.2662], ["Ge", 0.2486, 0.7514, 0.2662], ["Ge", 0.5014, 0.9986, 0.2662], ["Ge", 0.7486, 0.2514, 0.2662], ["Ge", 0.5014, 0.4986, 0.2662], ["Ge", 0.7486, 0.7514, 0.2662], ["Ge", 0.3736, 0.1236, 0.2217], ["Ge", 0.3736, 0.6236, 0.2217], ["Ge", 0.8736, 0.1236, 0.2217], ["Ge", 0.8736, 0.6236, 0.2217], ["Si", 0.1264, 0.3764, 0.2217], ["Si", 0.1264, 0.8764, 0.2217], ["Si", 0.6264, 0.3764, 0.2217], ["Si", 0.6264, 0.8764, 0.2217], ["Si", 0.2486, 0.9986, 0.1781], ["Si", 0.2486, 0.4986, 0.1781], ["Si", 0.7486, 0.9986, 0.1781], ["Si", 0.7486, 0.4986, 0.1781], ["Ge", 0.0014, 0.2514, 0.1781], ["Ge", 0.0014, 0.7514, 0.1781], ["Ge", 0.5014, 0.2514, 0.1781], ["Ge", 0.5014, 0.7514, 0.1781], ["Ge", 0.1264, 0.1236, 0.1336], ["Ge", 0.3736, 0.3764, 0.1336], ["Ge", 0.1264, 0.6236, 0.1336], ["Ge", 0.3736, 0.8764, 0.1336], ["Ge", 0.6264, 0.1236, 0.1336], ["Ge", 0.8736, 0.3764, 0.1336], ["Ge", 0.6264, 0.6236, 0.1336], ["Ge", 0.8736, 0.8764, 0.1336], ["Ge", 0.9981, 0.0011, 0.0861], ["Ge", 0.2418, 0.2587, 0.0905], ["Ge", 0.9991, 0.5101, 0.0881], ["Ge", 0.2464, 0.7566, 0.085], ["Ge", 0.5064, 0.9944, 0.0858], ["Ge", 0.7477, 0.246, 0.0882], ["Ge", 0.4981, 0.4983, 0.0889], ["Ge", 0.7483, 0.7557, 0.0885], ["Ge", 0.3705, 0.1315, 0.0509], ["Ge", 0.3804, 0.6274, 0.0429], ["Ge", 0.87, 0.1238, 0.0401], ["Ge", 0.8756, 0.6396, 0.0426], ["Si", 0.1251, 0.3869, 0.0455], ["Si", 0.1213, 0.884, 0.039], ["Si", 0.6146, 0.3639, 0.0469], ["Si", 0.6385, 0.8701, 0.0376], ["Si", 0.2382, 0.0341, 0.0042], ["Si", 0.277, 0.4775, 0.0044], ["Si", 0.7726, 0.9797, 0.9918], ["Si", 0.7374, 0.5039, 0.0122], ["Ge", 0.9604, 0.3066, 0.0064], ["Ge", 0.9842, 0.7746, 0.987], ["Ge", 0.4758, 0.2487, 0.998], ["Ge", 0.5426, 0.709, 0.9933], ["N", 0.0432, 0.6772, 0.9397], ["N", 0.3884, 0.131, 0.6093], ["O", 0.749, 0.215, 0.9493], ["N", 0.5184, 0.9599, 0.5976], ["O", 0.0302, 0.3491, 0.7724], ["Si", 0.5562, 0.7395, 0.6697], ["Si", 0.9275, 0.281, 0.7988], ["O", 0.0388, 0.8749, 0.8975], ["N", 0.5614, 0.7006, 0.617], ["Si", 0.3818, 0.4504, 0.9365], ["Si", 0.4031, 0.6394, 0.5469], ["Si", 0.7575, 0.2344, 0.5399], ["N", 0.6182, 0.0292, 0.8989], ["O", 0.6892, 0.8495, 0.8413], ["N", 0.4398, 0.1512, 0.8559], ["N", 0.8418, 0.9449, 0.7488], ["N", 0.0549, 0.4901, 0.7084], ["Si", 0.3564, 0.3907, 0.698], ["Si", 0.3306, 0.2321, 0.568], ["N", 0.2976, 0.3685, 0.587], ["Si", 0.0906, 0.1961, 0.9376], ["Si", 0.7515, 0.6393, 0.6925], ["O", 0.125, 0.4691, 0.5408], ["Si", 0.2028, 0.6979, 0.8377], ["N", 0.6005, 0.6087, 0.6945], ["N", 0.5762, 0.323, 0.8425], ["N", 0.3981, 0.4932, 0.6586], ["O", 0.2462, 0.7818, 0.9551], ["Si", 0.567, 0.8214, 0.5821], ["Si", 0.9868, 0.7349, 0.6587], ["N", 0.2893, 0.8627, 0.6217], ["Si", 0.3528, 0.1476, 0.6663], ["N", 0.5142, 0.1527, 0.952], ["Si", 0.6152, 0.5631, 0.5906], ["N", 0.637, 0.4563, 0.6306], ["Si", 0.1971, 0.6602, 0.934], ["Si", 0.0338, 0.83, 0.5311], ["O", 0.1179, 0.2173, 0.7163], ["N", 0.8833, 0.9001, 0.9626], ["N", 0.9375, 0.1119, 0.6105], ["N", 0.2786, 0.7764, 0.8017], ["Si", 0.7372, 0.1694, 0.6773], ["N", 0.2555, 0.5306, 0.9527], ["O", 0.4579, 0.7206, 0.8513], ["Si", 0.3663, 0.4944, 0.605], ["N", 0.3624, 0.9649, 0.9059], ["N", 0.1129, 0.696, 0.6391], ["N", 0.8267, 0.2857, 0.661], ["N", 0.3005, 0.9785, 0.5441], ["O", 0.8899, 0.5196, 0.4911], ["O", 0.9628, 0.569, 0.787], ["N", 0.4893, 0.5375, 0.9159], ["O", 0.5059, 0.7661, 0.7691], ["N", 0.6226, 0.1546, 0.553], ["Si", 0.6449, 0.5391, 0.9234], ["N", 0.0563, 0.6925, 0.8456], ["N", 0.9866, 0.7506, 0.716], ["N", 0.8605, 0.1349, 0.5233], ["Si", 0.3093, 0.8808, 0.6761], ["O", 0.3735, 0.9535, 0.7593], ["O", 0.8582, 0.7309, 0.8835], ["O", 0.4694, 0.1366, 0.6954], ["Si", 0.75, 0.4954, 0.5037], ["Si", 0.1448, 0.3537, 0.5739], ["O", 0.2546, 0.6674, 0.8847], ["N", 0.3182, 0.6055, 0.5043], ["N", 0.6693, 0.0812, 0.8149], ["Si", 0.1347, 0.0718, 0.7124], ["N", 0.9822, 0.3039, 0.9487], ["N", 0.4669, 0.7815, 0.5417], ["N", 0.6893, 0.1863, 0.7282], ["O", 0.4903, 0.2031, 0.7747], ["N", 0.508, 0.3674, 0.7106], ["N", 0.8468, 0.6515, 0.649], ["Si", 0.9869, 0.9071, 0.7329], ["N", 0.8186, 0.5724, 0.7338], ["Si", 0.203, 0.7351, 0.6016], ["Si", 0.7475, 0.0769, 0.7662], ["N", 0.1626, 0.1385, 0.9794], ["O", 0.921, 0.7513, 0.5469], ["Si", 0.7895, 0.7869, 0.6293], ["Si", 0.7371, 0.7215, 0.8566], ["N", 0.0542, 0.977, 0.549], ["N", 0.0161, 0.0037, 0.6901], ["N", 0.83, 0.4053, 0.9894], ["N", 0.6565, 0.5642, 0.4652], ["N", 0.4777, 0.7711, 0.9434], ["N", 0.7218, 0.8214, 0.5803], ["Si", 0.7048, 0.9881, 0.8566], ["Si", 0.5539, 0.1779, 0.8204], ["N", 0.5967, 0.1589, 0.4617], ["O", 0.1761, 0.2513, 0.9004], ["N", 0.287, 0.3549, 0.8313], ["Si", 0.2469, 0.8786, 0.761], ["Si", 0.735, 0.9258, 0.7093], ["N", 0.7391, 0.4275, 0.906], ["N", 0.724, 0.5856, 0.5504], ["O", 0.3186, 0.8358, 0.4711], ["Si", 0.3901, 0.8905, 0.5114], ["N", 0.0178, 0.22, 0.8378], ["Si", 0.4643, 0.0692, 0.9018], ["Si", 0.9199, 0.0055, 0.6492], ["Si", 0.9365, 0.9641, 0.9144], ["N", 0.4585, 0.8431, 0.6884], ["N", 0.2998, 0.6227, 0.5879], ["N", 0.1211, 0.9663, 0.7571], ["Si", 0.922, 0.1435, 0.8699], ["N", 0.4858, 0.5212, 0.5675], ["Si", 0.3603, 0.8719, 0.9457], ["Si", 0.1104, 0.3647, 0.7295], ["Si", 0.5619, 0.1107, 0.6009], ["O", 0.352, 0.9478, 0.9904], ["N", 0.1152, 0.626, 0.4732], ["N", 0.7257, 0.3414, 0.5002], ["N", 0.1873, 0.2026, 0.5523], ["Si", 0.1327, 0.3169, 0.8573], ["N", 0.653, 0.5842, 0.9769], ["O", 0.3875, 0.3361, 0.9066], ["O", 0.7483, 0.6305, 0.8161], ["Si", 0.8284, 0.3357, 0.9398], ["Si", 0.997, 0.7384, 0.8919], ["Si", 0.5436, 0.225, 0.7278], ["Si", 0.8141, 0.5327, 0.7869], ["N", 0.8497, 0.0059, 0.8707], ["Si", 0.7802, 0.7309, 0.5414], ["Si", 0.9765, 0.5966, 0.7302], ["O", 0.1881, 0.5629, 0.8062], ["Si", 0.5454, 0.4781, 0.6749], ["O", 0.7452, 0.7815, 0.4947], ["O", 0.2436, 0.8087, 0.7144], ["O", 0.8648, 0.1646, 0.7793], ["N", 0.7043, 0.7989, 0.679], ["N", 0.7784, 0.0257, 0.6695], ["N", 0.1486, 0.7426, 0.5486], ["Si", 0.4956, 0.8914, 0.741], ["Si", 0.295, 0.4605, 0.7916], ["N", 0.4893, 0.9924, 0.494], ["Si", 0.9406, 0.0718, 0.5594], ["N", 0.8023, 0.3148, 0.5822], ["Si", 0.501, 0.6843, 0.8986], ["Si", 0.173, 0.5997, 0.5249], ["O", 0.4153, 0.2144, 0.5258], ["N", 0.6495, 0.6639, 0.8933], ["Si", 0.7229, 0.3536, 0.8559], ["Si", 0.3618, 0.9722, 0.5939], ["N", 0.9194, 0.8603, 0.634], ["Si", 0.7135, 0.3267, 0.6251], ["N", 0.1514, 0.0818, 0.4755], ["N", 0.3888, 0.3845, 0.9862], ["O", 0.8092, 0.2411, 0.8725], ["O", 0.4041, 0.5593, 0.7929], ["Si", 0.6583, 0.1028, 0.9448], ["Si", 0.5311, 0.1334, 0.5104], ["Si", 0.4153, 0.3023, 0.8585], ["N", 0.264, 0.4061, 0.7414], ["N", 0.6221, 0.9658, 0.7402], ["N", 0.0565, 0.4428, 0.8636], ["N", 0.0456, 0.3414, 0.6107], ["Si", 0.9217, 0.2704, 0.6172], ["O", 0.3003, 0.2793, 0.6715], ["N", 0.263, 0.0348, 0.6825], ["Si", 0.051, 0.5462, 0.8291], ["N", 0.9963, 0.0998, 0.9146], ["Si", 0.174, 0.0625, 0.5303], ["Si", 0.4192, 0.7039, 0.8024], ["N", 0.6294, 0.1992, 0.6372], ["N", 0.8123, 0.3939, 0.8107], ["O", 0.0066, 0.859, 0.4808]]}, "definitions": "The barrier for holes is the channel's valence edge less the insulator's, and that for electrons is the insulator's conduction edge less the channel's. By our own rule, the glass's valence edge passes over one filled level for every 20 anions, which in oxides usually puts it 0.2 to 0.7 eV under the highest, and with nitrogen can put it further. Its conduction edge passes over up to as many empty levels that are spread over fewer than ten atoms.", "notes_on_the_results": {"why_null": "Most of this design's stacks have no gap, so charge can cross their interfaces and pin the line-up. The mean barriers are left null, as are those of each stack with no gap."}, "run_times": ["r²SCAN and HSE06 on the channel's crystal in our DFT code (8 atoms): 227 s on 16 vCPUs (AMD EPYC).", "melt, quench and vibrations of the glass with PET-MAD, 6 runs (129 atoms): 2,822 to 3,154 s each on 4 vCPUs (AMD EPYC).", "r²SCAN relaxation of the glass in our DFT code, 5 runs (129 atoms): 83 to 142 s each on 16 vCPUs (AMD EPYC, Intel Xeon).", "levels of the glass in our DFT code, once with HSE06 and twice with dielectric-dependent PBE0, 5 runs (129 atoms): 141 to 441 s each on 16 vCPUs (AMD EPYC, Intel Xeon).", "r²SCAN relaxation of the glass in our DFT code, with no result: 363 s on 16 vCPUs (Intel Xeon).", "melt and quench of the insulator on the channel with PET-MAD, 10 runs (256 atoms): 1,129 to 1,578 s each on 16 vCPUs (AMD EPYC, Intel Xeon).", "r²SCAN relaxation of the stack in our DFT code, 10 runs (256 atoms): 159 to 475 s each on 16 vCPUs (AMD EPYC, Intel Xeon)."]}